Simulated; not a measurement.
{"formula": "V2O5", "space_group": "C2/m", "property": "orbital make-up of the electronic states", "method": {"name": "r²SCAN+rVV10, with Löwdin's projections of the states", "program": "our DFT code", "known_error": "In our tests on 61 crystals, our DFT code and VASP agreed within 0.05 eV on a centre and 1 point on a share nine times in ten, but another choice of orbitals often changes a share by 10 to 60% of itself, and typically moves a centre by 0.1 eV, or by 0.3 for an early metal's d and 0.7 for a metal's p."}, "notes": ["Our DFT code projects the states on free atoms' orbitals, made orthogonal by Löwdin's method, and our own script averages over energy, so counts and shares are approximate.", "A shell's centre is the mean energy of the middle 80% of its filled states, over all its element's atoms, and its marks are the means around their 10% and 90% points. Its count includes its share of the bonds, so a formally empty shell has one too.", "What a shell has below the lowest energy that is counted, as in the 2s bands of N, O and F, is left out, so its count can be short.", "Energies are from the valence-band top, and states are counted down to −12 eV. A shell may have gaps between its marks, so its centre is a mean and needn't be a level. Weight in a distant band can pull a mark far out, and the centre too.", "The shares of the highest filled and the lowest empty state are means over any states that are degenerate with them. Those within 0.3 eV can differ, since a flatter band nearby can outweigh that state.", "The rest of the states lies in shells that aren't named, such as most elements' outer s, or in no orbital, as between the atoms. Most metals' empty p shells aren't projected on, so their neighbours' counts and shares take in part of that weight.", "The remaining notes are on the crystal's structure and ground state.", "The gap in r²SCAN+rVV10 is typically 20 to 30% too narrow, by our tests."], "caution": "The crystal's structure or ground state is in some doubt; see the notes after the results.", "values": {"filled_shells": {"V 3d": {"electrons_per_atom": 2.9, "centre_eV": -3.4, "lower_mark_eV": -4.9, "upper_mark_eV": -1.8}, "O 2p": {"electrons_per_atom": 4.7, "centre_eV": -2.49, "lower_mark_eV": -4.7, "upper_mark_eV": -0.6}}, "shares_within_0.3_eV_of_the_valence_band_top_percent": {"O 2p": 98, "V 3d": 1, "the rest": 1}, "shares_within_0.3_eV_of_the_conduction_band_bottom_percent": {"V 3d": 89, "O 2p": 10, "the rest": 1}, "shares_of_the_highest_filled_state_percent": {"O 2p": 98, "V 3d": 1, "the rest": 1}, "shares_of_the_lowest_empty_state_percent": {"V 3d": 95, "O 2p": 5}}, "structure": {"cell": {"a": 11.509, "b": 3.539, "c": 4.241, "beta": 90.38}, "sites": [["V", "4i", 0.1483, 0, 0.1091], ["O", "2a", 0, 0, 0], ["O", "4i", 0.1467, 0, 0.4811], ["O", "4i", 0.3186, 0, 0.9988]], "relaxed_in": "r²SCAN+rVV10", "starting_structure": "a calculated one from the Alexandria database"}, "ground_state": {"method": "r²SCAN+rVV10", "program": "our DFT code", "energy_above_hull_meV_per_atom": 15, "magnetic_order": "none"}, "notes_on_the_results": {"notes": ["The remaining notes are on the crystal's structure and ground state.", "The crystal's relaxation moved far from the starting structure.", "The crystal's relaxation began in space group P-1 with 14 atoms in the primitive cell, and ended within 0.03 Å of the higher symmetry of space group C2/m.", "The crystal lies 15 meV per atom above another structure of this formula, one from our own calculations in space group P4/n."]}, "run_times": {"this_property": ["Our DFT code, r²SCAN+rVV10 single point with density of states (7 atoms, 384 k-points, 3,328-point k-mesh for the density of states): 17 s on 16 vCPUs (AMD EPYC)."]}}